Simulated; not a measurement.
{"series": "The residual resistivity of Cu (fcc) with Sb on sites of Cu", "what_changes": "their number", "about": "These values are gathered from the members' own records, and the series may have further members that aren't given here. A pair of members is compared in the methods that have both. The methods disagree on it if two put it in opposite orders, each by more than any stated margin, and it's otherwise too close to tell if one is within that margin. Signs are counted likewise. A percentage is null where the mean size is within the margin. Agreement between methods doesn't show that they're right.", "quantities": [{"quantity": "the residual resistivity, in µΩ·cm", "methods_and_checks": ["The Kubo–Greenwood formula on plane-wave DFT in VASP, with our own extrapolation from an added scattering rate η to none, in three random supercells of about 200 sites, with their atoms at rest after relaxations by a learned potential and then PBEsol. The cells' scatter leaves a value unsure by several per cent or more, in all the methods alike, so close members' order is unsure. We didn't calculate whether a crystal would hold so much disorder. We compared about 680 of our results with about 3 defects for each 100 sites, in PBEsol, with the dilute limit by another method and program, which they needn't match exactly. In hosts with ample carriers, about 530 defects with no spin gave a median of 0.99 times that limit, with four fifths between 0.78 and 1.22 times, and all between 0.3 and 2.5. Another 70 weak scatterers, whose limit is under 5 µΩ·cm, gave 0.8 to 2.3 times, and 34 that were run with spin 0.2 to 1.9. In semimetals and other hosts with few carriers, 46 gave 0.1 to 3.3 times. That leaves out the cases that we call unresolved and ten whose guests lay in another place, and no larger amount was compared. The functionals share these errors, so their spread is no bound on them. This method narrowly passed its lab check on crystals. r²SCAN (or PBEsol, for three with moments) was off by a factor of 1.32 on average, where our limit for passing is 1.35, against the measured residual resistivities of 21 crystals with 2 to 26% of vacancies or solutes. It gave 0.6 to 1.3 times the measured value, but 3.5 times for one nitride whose perfect crystal is unstable. It put in the right order all ten pairs that differ only in amount, and whose measured values differ by over 20%. None had interstitials or exchanged atoms, and none was of NiAl, TiN, Ru, Mo, Rh or Ir."], "members": [{"member": "2.9 for each 100 of all its sites", "r²SCAN": 11.3, "PBEsol": 11.0, "LDA": 11.0}, {"member": "12.0 for each 100 of all its sites", "note": "In the relaxation up to 25% of a cell's atoms on sites moved by over 0.6 Å, so the lattice has partly rebuilt itself, and the name says only how it began. A cell changed its shape by 6%, which a film's surroundings might not allow.", "r²SCAN": 46.1, "PBEsol": 43.1, "LDA": 43.1}], "agreement": {"margin": 2.0, "all methods": {"on_each_member's_sign": {"agree": 2, "disagree": 0}, "on_each_pair's_order": {"agree": 1, "disagree": 0}}, "PBEsol against r²SCAN": {"on_each_member's_sign": {"agree": 2, "disagree": 0}, "on_each_pair's_order": {"agree": 1, "disagree": 0}, "mean_difference": -1.65, "mean_absolute_difference_as_percent_of_the_mean_size": 5.7, "mean_absolute_difference_in_changes_between_members_as_percent_of_their_mean_size": 7.8}, "LDA against r²SCAN": {"on_each_member's_sign": {"agree": 2, "disagree": 0}, "on_each_pair's_order": {"agree": 1, "disagree": 0}, "mean_difference": -1.65, "mean_absolute_difference_as_percent_of_the_mean_size": 5.7, "mean_absolute_difference_in_changes_between_members_as_percent_of_their_mean_size": 7.8}}}]}